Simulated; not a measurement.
{"formula": "Tl3MnSe4", "space_group": "I-43m", "property": "relaxed structure and formation energy", "method": {"name": "r²SCAN+rVV10", "program": "our DFT code"}, "notes": ["A learned potential took the relaxation's first steps, and DFT finished it. No distortion of lower symmetry was looked for, except any that an order of spins or orbitals brings, so the crystal may be unstable against one.", "The values with spin–orbit coupling rest on a further run, with no atom moved and the spins started along c. All the others leave it out. In our tests on six compounds, our DFT code and VASP differed by 0.01 eV per atom on average in the coupling's effect on the formation energy.", "The hull is built from a list of measured and predicted phases of these elements, in the same method. Most of those were relaxed by a learned potential and then loosely by DFT, which in a few left the potential's cell as it was.", "In our tests the cohesive energies of 22 transition metals missed by 0.4 eV per atom on average, and a compound carries its elements' errors in proportion.", "Without spin–orbit coupling, which lowers free atoms of Tl, Pb, Bi and Po, the cohesive energy is too high.", "The states at the Fermi level are averaged over about 0.1 eV.", "The formation energy is relative to hcp Tl, antiferromagnetic δ-Mn (lower in r²SCAN+rVV10 than its usual form) and trigonal Se.", "Our list of phases has no other structure of this formula, so none was compared.", "Without a U, r²SCAN+rVV10 can turn an insulating sulfide or selenide with moments into a metal, as r²SCAN did GaV₄S₈ in our tests, though most such metals had no gap in HSE06 either.", "r²SCAN+rVV10 can give a metal moments that are too large, or that the real one lacks, and can choose the wrong order."], "values": {"formation_energy_eV_per_atom": -0.411, "energy_above_hull_meV_per_atom": 111, "cohesive_energy_eV_per_atom": 3.08, "band_gap_eV": 0.0, "states_at_fermi_level_per_eV_per_atom": 0.21, "unenhanced_sommerfeld_coefficient_mJ_per_K2_per_mol_of_atoms": 0.5, "density_g_per_cm3": 7.28, "volume_Å3_per_atom": 28.06, "magnetic_order": "ferromagnetic", "kind_of_order_is_decided_in_this_method": true, "net_moment_μB_per_formula_unit": 2.0, "formation_energy_with_spin_orbit_eV_per_atom": -0.364, "band_gap_with_spin_orbit_eV": 0.0, "states_at_fermi_level_with_spin_orbit_per_eV_per_atom": 0.23, "dimensions_of_bonding": 3, "is_polar": false, "nearest_neighbours_Å": {"Mn–Se": 2.27, "Tl–Se": 3.13}, "neighbours": {"Tl": "4 Se at 3.13 Å [TlSe₄, with angles of 73 and 131°]", "Mn": "4 Se at 2.27 Å [MnSe₄ tetrahedron]", "Se": "1 Mn at 2.27 Å and 3 Tl at 3.13 Å"}, "shortest_distances_of_other_pairs_Å": {"Tl–Tl": 3.83, "Tl–Mn": 3.83}, "lowest_mixture_of_other_formulas": [{"formula": "TlSe", "space_group": "I4/mcm", "share_of_atoms": 0.5, "formation_energy_eV_per_atom": -0.371, "structure_is_from": "the Materials Project"}, {"formula": "TlMnSe2", "space_group": "R-3m", "share_of_atoms": 0.5, "formation_energy_eV_per_atom": -0.674, "structure_is_from": "OQMD"}], "energy_above_that_mixture_meV_per_atom": 111}, "structure": {"cell": {"a": 7.658}, "sites": [["Tl", "6b", 0, 0.5, 0.5], ["Mn", "2a", 0, 0, 0], ["Se", "8c", 0.1709, 0.1709, 0.1709]], "relaxed_in": "r²SCAN+rVV10", "before_relaxation": {"source": "a calculated one from the Alexandria database", "space_group": "I-43m", "cell": {"a": 7.82}, "sites": [["Tl", "6b", 0, 0.5, 0.5], ["Mn", "2a", 0, 0, 0], ["Se", "8c", 0.1667, 0.1667, 0.1667]]}}, "notes_on_the_results": {"notes": ["Through its 4 Se, Tl shares edges with 2 Mn, and corners with 8 Tl (Tl–Se–Tl 120°). Through its 4 Se, Mn shares edges with 6 Tl.", "The relaxed crystal is itself among the listed phases, one built by analogy with a form of Tl₃VSe₄.", "It has no gap, as the valence and conduction bands overlap, by at least 0.43 eV.", "With spin–orbit coupling it has no gap, as the valence and conduction bands, of both spins together, overlap by at least 0.39 eV. Without it there is none, as they overlap by at least 0.43 eV. The two overlaps come from different k-points, so a change in them needn't all be the coupling's."], "on_the_method": {"known_error": "On compounds with a large volume per atom in our tests, it missed measured formation enthalpies by 0.06 eV per atom and volumes by 1.7% on average. Its competing phases and elements may have used any of our builds. Put on one zero, their energies agreed within 0.13 meV per atom in nine of ten, but about one magnetic run in fifty ended in another state."}}, "run_times": {"relaxation_and_ground_state": ["The learned potential PET-OMat, first guess at the structure, which DFT may not use (8 atoms): 10 s on 4 vCPUs (AMD EPYC).", "Our DFT code, r²SCAN+rVV10 single point, 6 runs (8 atoms): from 13 s (6×6×6 k-mesh, light settings) to 33 s (6×6×6 k-mesh, spin-polarised, light settings) on 4 vCPUs (Intel Xeon), summing to 2.1 min.", "Our DFT code, r²SCAN+rVV10 single point, 5 runs (spin-polarised, light settings): from 10 s (16 atoms, 108 k-points) to 61 s (32 atoms, 64 k-points) on 16 vCPUs, summing to 1.8 min.", "Our DFT code, r²SCAN+rVV10 relaxation, 3 runs (spin-polarised): from 14 s (8 atoms, 6×6×6 k-mesh, 5 steps) to 34 s (16 atoms, 256 k-points, 4 steps) on 16 vCPUs (Intel Xeon), summing to 66 s.", "Our DFT code, r²SCAN+rVV10 single point with band energies, 5 runs (8 atoms, 8×8×8 k-mesh, spin-polarised): from 12 s (bands at 9 k-points) to 29 s (bands at 146 k-points) on 16 vCPUs (Intel Xeon), summing to 83 s.", "Our DFT code, r²SCAN+rVV10 single point with density of states (8 atoms, 5×5×5 k-mesh, 10×10×10 k-mesh for the density of states, spin-polarised): 11 s on 16 vCPUs (AMD EPYC).", "Our DFT code, r²SCAN+rVV10+SOC single point with density of states (8 atoms, 5×5×5 k-mesh, 10×10×10 k-mesh for the density of states): 49 s on 16 vCPUs (Intel Xeon).", "Our DFT code, r²SCAN+rVV10+SOC single point with band energies (8 atoms, 5×5×5 k-mesh, bands at 13 k-points): 18 s on 16 vCPUs (Intel Xeon).", "Together these used 98 vCPU-minutes."]}}